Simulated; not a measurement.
{"formula": "BiSn2Cl7", "space_group": "C2/c", "property": "Mössbauer parameters", "of": {"nucleus": "119Sn"}, "method": {"name": "r²SCAN+rVV10", "program": "dft", "known_error": "In our tests its isomer shifts missed 27 measured ones by 0.12 mm/s on average, and its splittings were typically a quarter off, and too large for tin(II)."}, "notes": ["The parameters are for atoms at rest. Velocities are for the γ ray of 23.87 keV. The splitting has the sign of eQVzz, for the excited level's tabulated quadrupole moment Q of −132 mb (Stone, IAEA, INDC(NDS)-0833, 2021).", "The isomer shift is against CaSnO₃ or SnO₂, from the density at the nucleus by a straight line that is fitted to the measured shifts of 27 sites. How well it ranks similar crystals hasn't been tested.", "Spin–orbit coupling is left out, which can move the gradients at and beside Bi and Sn. In our tests it moved some heavy elements' by next to nothing, and Bi's in Bi₂Se₃ by over half.", "The remaining notes are on the crystal's structure and ground state.", "Without spin–orbit coupling, the gap in r²SCAN+rVV10 of a compound of Pb, Bi or Po can be far wider than the real one, as it is in PbTe and Bi₂Te₃.", "With spin–orbit coupling a gap in r²SCAN+rVV10 is usually too narrow, so it needn't be nearer the real one than the gap without."], "caution": "The crystal's structure or ground state is in some doubt; see the notes after the results.", "values": {"sites": {"Sn": {"isomer_shift_mm_per_s": 3.76, "quadrupole_splitting_mm_per_s": 1.52, "Vzz_1e21_V_per_m2": -18.1, "asymmetry": 0.29, "Vzz_axis": "at 29° to its shortest bond (to Cl)"}}}, "structure": {"cell": {"a": 15.834, "b": 9.019, "c": 10.955, "beta": 134.44}, "sites": [["Bi", "4e", 0, 0.2793, 0.25], ["Sn", "8f", 0.1252, 0.1965, 0.6982], ["Cl", "4e", 0, 0.6597, 0.25], ["Cl", "8f", 0.1589, 0.0871, 0.4746], ["Cl", "8f", 0.0838, 0.184, 0.1129], ["Cl", "8f", 0.1363, 0.4336, 0.5902]], "relaxed_in": "r²SCAN+rVV10", "starting_structure": "a calculated one from the Alexandria database"}, "ground_state": {"method": "r²SCAN+rVV10", "program": "dft", "energy_above_hull_meV_per_atom": 56, "magnetic_order": "none"}, "notes_on_the_results": {"notes": ["By Löwdin's projections, Sn's valence shell holds 1.89 s and 1.40 p electrons, of which the p orbital along the axis of Vzz holds 0.58 electrons, and the two across it 0.41 each on average. These counts move charge from anions to cations, so they compare only between sites with like neighbours, and to about 0.03 electron. In our tests an imbalance of under 0.2 electron followed the gradient poorly. In a few test crystals an s electron was worth about +3.6 mm/s of shift, and a p electron −0.4.", "The remaining notes are on the crystal's structure and ground state.", "The crystal's relaxation moved far from the starting structure."]}, "run_times": {"this_property": ["r²SCAN+rVV10 single point with electric field gradients (20 atoms, 4×4×4 k-mesh): 8 s on 16 vCPUs (AMD EPYC).", "r²SCAN+rVV10 single point (20 atoms, 4×4×4 k-mesh): 11 s on 16 vCPUs (AMD EPYC).", "Together these used 5.1 vCPU-minutes."]}}